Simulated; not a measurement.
{"formula": "AlCrTaO6", "space_group": "P4_2nm", "property": "relaxed structure and formation energy", "method": {"name": "r²SCAN", "program": "dft", "known_error": "On oxides and halides in our tests, it missed measured formation enthalpies by 0.07 eV per atom and volumes by 1% on average. Its competing phases and elements may have used any of our builds. Put on one zero, their energies agreed within 0.13 meV per atom in nine of ten, but about one magnetic run in fifty ended in another state."}, "notes": ["A learned potential took the relaxation's first steps, and DFT finished it. No distortion of lower symmetry was looked for, except any that an order of spins or orbitals brings, so the crystal may be unstable against one.", "The values with spin–orbit coupling rest on a further run, with no atom moved and the spins started along c. All the others leave it out.", "The hull is built from a list of measured and predicted phases of these elements, in the same method. Most of those were relaxed by a learned potential and then loosely by DFT, which in a few left the potential's cell as it was.", "In our tests the cohesive energies of 22 transition metals missed by 0.4 eV per atom on average, and a compound carries its elements' errors in proportion.", "A label such as O1 counts that element's sites, in the structure's order.", "Our list of phases has no other structure of this formula, so none was compared.", "r²SCAN can choose the wrong magnetic order, or give one to a crystal that really has none."], "caution": "Some of these results are doubtful; see the notes after them.", "structure": {"cell": {"a": 4.516, "c": 8.828}, "sites": [["Al", "2a", 0, 0, 0], ["Cr", "2a", 0, 0, 0.331], ["Ta", "2a", 0, 0, 0.6618], ["O", "4c", 0.1904, 0.1904, 0.1652], ["O", "4c", 0.2021, 0.2021, 0.8368], ["O", "4c", 0.2028, 0.2028, 0.4968]], "relaxed_in": "r²SCAN", "before_relaxation": {"source": "a calculated one from the Alexandria database", "space_group": "P4_2nm", "cell": {"a": 4.574, "c": 8.934}, "sites": [["Al", "2a", 0, 0, 0], ["Cr", "2a", 0, 0, 0.331], ["Ta", "2a", 0, 0, 0.6622], ["O", "4c", 0.1908, 0.1908, 0.1638], ["O", "4c", 0.1999, 0.1999, 0.8365], ["O", "4c", 0.2029, 0.2029, 0.4981]]}}, "values": {"formation_energy_eV_per_atom": -2.805, "energy_above_hull_meV_per_atom": 63, "cohesive_energy_eV_per_atom": 6.37, "band_gap_eV": 0.21, "gap_is_direct": false, "least_direct_gap_eV": 0.25, "density_g_per_cm3": 6.57, "volume_Å3_per_atom": 10.0, "magnetic_order": "ferromagnetic", "kind_of_order_is_decided_in_this_method": true, "net_moment_μB_per_formula_unit": 2.0, "formation_energy_with_spin_orbit_eV_per_atom": -2.804, "band_gap_with_spin_orbit_eV": 0.21, "dimensions_of_bonding": 3, "is_polar": true, "nearest_neighbours_Å": {"Al–O": 1.9, "Cr–O": 1.9, "Ta–O": 1.95}, "neighbours": {"Al": "6 O (4 at 1.90 and 2 at 1.93 Å) [AlO₆ octahedron, angles 80 to 98°]", "Cr": "6 O (4 at 1.90 and 2 at 1.95 Å) [CrO₆ octahedron, angles 79 to 99°]", "Ta": "6 O (2 at 1.95, 2 at 1.98 and 2 at 2.01 Å) [TaO₆ octahedron, angles 80 to 98°]", "O1": "1 Al at 1.90 Å, 1 Cr at 1.90 Å and 1 Ta at 1.98 Å", "O2": "1 Cr at 1.90 Å, 1 Al at 1.93 Å and 1 Ta at 2.01 Å", "O3": "1 Al at 1.90 Å, 1 Ta at 1.95 Å and 1 Cr at 1.95 Å"}, "shortest_distances_of_other_pairs_Å": {"Cr–Ta": 2.92, "Al–Cr": 2.92, "Al–Ta": 2.99}, "lowest_mixture_of_other_formulas": [{"formula": "AlTaO4", "space_group": "Pbcn", "share_of_atoms": 0.667, "formation_energy_eV_per_atom": -3.209, "structure_is_from": "the Materials Project"}, {"formula": "CrO2", "space_group": "P4_2/mnm", "share_of_atoms": 0.333, "formation_energy_eV_per_atom": -2.185, "structure_is_from": "the Materials Project"}], "energy_above_that_mixture_meV_per_atom": 63}, "notes_on_the_results": {"notes": ["Through its 6 O, Al shares edges with 1 Cr and 1 Ta, and corners with 4 Cr and 4 Ta. Through its 6 O, Cr shares edges with 1 Al and 1 Ta, and corners with 4 Al and 4 Ta. Through its 6 O, Ta shares edges with 1 Al and 1 Cr, and corners with 4 Al and 4 Cr.", "The formation energy is relative to fcc Al, antiferromagnetic bcc Cr, bcc Ta and O₂ molecules.", "The gap depends on the magnetic order: on the k-points of the final runs in r²SCAN, an order with opposed spins at +4.9 meV per Cr has a gap about 0.3 eV wider than the given order's.", "The band gap is indirect, from Z to Γ. Both edges of the gap belong to the majority spin. The least direct gap within one spin lies at a point near k = (0, 0, 0.42). Here k is in the reciprocal axes of the conventional cell.", "Spin–orbit coupling changes the gap by at most a third, and on average narrows the direct gaps by under a third of the least one, so the bands are taken not to be inverted by it.", "Without a U, the gap in r²SCAN of a compound with moments on an open d shell can be several times too narrow."]}, "run_times": {"relaxation_and_ground_state": ["The learned potential PET-OMat, first guess at the structure, which DFT may not use (18 atoms): 9 s on 4 vCPUs (AMD EPYC).", "r²SCAN single point, 10 runs (18 atoms): from 23 s (100 k-points, light settings) to 63 s (192 k-points, spin-polarised) on 4 vCPUs (Intel Xeon), summing to 6.8 min.", "r²SCAN single point, 11 runs (spin-polarised): from 13 s (18 atoms, 256 k-points) to 47 s (36 atoms, 128 k-points) on 16 vCPUs (Intel Xeon), summing to 4.6 min.", "r²SCAN relaxation, 3 runs (spin-polarised): from 13 s (18 atoms, 100 k-points, 5 steps) to 83 s (36 atoms, 128 k-points, 4 steps) on 16 vCPUs (Intel Xeon), summing to 2.1 min.", "r²SCAN single point with band energies, 3 runs (18 atoms, 256 k-points, spin-polarised): from 21 s (bands at 6 k-points) to 28 s (bands at 13 k-points) on 16 vCPUs (Intel Xeon), summing to 74 s.", "r²SCAN single point with band energies (18 atoms, 64 k-points, bands at 16 k-points, spin-polarised): 32 s on 4 vCPUs (Intel Xeon).", "r²SCAN+SOC single point with band energies, 2 runs (18 atoms, 64 k-points): 22 s (bands at 16 k-points) and 26 s (with a search for the band edges over many further k-points) on 16 vCPUs (Intel Xeon).", "Together these used 2.8 vCPU-hours."]}}